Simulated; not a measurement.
{"formula": "V3CS3", "space_group": "P2_1/m", "property": "plasma frequency and Fermi velocity", "method": {"name": "r²SCAN", "program": "The DFT code and BoltzTraP2 26.3.1", "known_error": "In our tests on 28 metals, its plasma frequencies missed the measured ones by 13% in the median and were mostly too high, most of all in the magnets Fe and FeSn, at 1.7 and 2.6 times the measured."}, "notes": ["BoltzTraP2 interpolated the bands from 1030 irreducible k-points. The sums over the Fermi surface are at 300 K, without spin–orbit coupling. The plasma frequency is Drude's, unscreened. All electrons are taken to have one mean free path λ, which isn't calculated. Correlations that make electrons heavier are left out.", "These are the figures of the magnetic order that is given, and can change much with that order.", "The remaining notes are on the crystal's structure and ground state.", "r²SCAN can give a metal moments that are too large, or that the real one lacks, and can choose the wrong order."], "structure": {"cell": {"a": 6.709, "b": 3.203, "c": 9.268, "beta": 91.09}, "sites": [["V", "2e", 0.0933, 0.25, 0.3945], ["V", "2e", 0.1249, 0.25, 0.8339], ["V", "2e", 0.6896, 0.25, 0.3744], ["C", "2e", 0.1139, 0.25, 0.6158], ["S", "2e", 0.1229, 0.25, 0.129], ["S", "2e", 0.6257, 0.25, 0.6199], ["S", "2e", 0.627, 0.25, 0.132]], "relaxed_in": "r²SCAN", "starting_structure": "a calculated one from the Alexandria database"}, "values": {"plasma_frequency_eV": 1.56, "rms_fermi_velocity_1e5_m_per_s": 2.41, "resistivity_times_mean_free_path_1e-16_ohm_m2": 50.2, "lowest_plasma_frequency_eV": 0.49, "highest_plasma_frequency_eV": 2.31, "resistivity_times_mean_free_path_along_best_axis_1e-16_ohm_m2": 21.5, "resistivity_times_mean_free_path_along_worst_axis_1e-16_ohm_m2": 428}, "ground_state": {"method": "r²SCAN", "program": "dft", "energy_above_hull_meV_per_atom": 188, "magnetic_order": "antiferromagnetic"}, "notes_on_the_results": {"notes": ["The plasma frequency is 2.31 eV along b, 1.32 along c and 0.49 normal to the bc plane, with a root mean square of 1.56. On their own k-mesh, these sums have 0.23 states per eV and atom at the Fermi level.", "The resistivity times λ is 21.5 × 10⁻¹⁶ Ω m² along b, 90.9 along c and 428 normal to the bc plane, with a harmonic mean of 50.2."]}, "run_times": {"this_property": ["r²SCAN single point with band energies, 9 runs (28 atoms, 234 k-points, spin-polarised): from 77 s (bands at 59 k-points) to 4.0 min (bands at 320 k-points) on 16 vCPUs (Intel Xeon), summing to 26 min.", "BoltzTraP2, band interpolation and Boltzmann transport, 4 runs (28 atoms, 20 bands): from 4 s (59 irreducible k-points) to 9 s (1,030 irreducible k-points) on 4 vCPUs (AMD EPYC), summing to 21 s.", "Together these used 6.9 vCPU-hours."]}}